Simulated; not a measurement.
{"formula": "LuYCr2O8", "space_group": "F222", "property": "Bader charges", "method": {"name": "r²SCAN+U (U = 1 eV on Cr), with Bader's analysis of the density", "program": "our DFT code", "known_error": "In our tests on over 100 crystals, our DFT code's and VASP's mean charges of an element differed by 0.01 e in the median, and by about 0.3 e at most, in perchlorates, where our DFT code's match a calculation with all the electrons."}, "notes": ["A Bader charge is not an oxidation state: in a salt it's usually smaller, and in an alloy it also counts how the atoms share the space.", "Our own script averages the atoms' charges, and gives any maximum of the density on a bond between two like atoms of a non-metal or metalloid to those atoms.", "The remaining notes are on the crystal's structure and ground state.", "r²SCAN+U can choose the wrong magnetic order, or give one to a crystal that really has none.", "With a U, an order of the d orbitals can distort a crystal far more than it really does."], "structure": {"cell": {"a": 6.208, "b": 9.961, "c": 10.003}, "sites": [["Lu", "4a", 0, 0, 0], ["Y", "4d", 0.25, 0.25, 0.75], ["Cr", "4b", 0, 0, 0.5], ["Cr", "4c", 0.25, 0.25, 0.25], ["O", "16k", 0.077, 0.1592, 0.155], ["O", "16k", 0.1765, 0.0939, 0.5887]], "relaxed_in": "r²SCAN+U (U = 1 eV on Cr)", "starting_structure": "a calculated one from the Materials Project"}, "values": {"mean_charges_e": {"Lu": 2.29, "Y": 2.3, "Cr": 2.11, "O": -1.1}, "mean_basin_volumes_Å3": {"Lu": 11.5, "Y": 11.8, "Cr": 7.6, "O": 14.5}}, "ground_state": {"method": "r²SCAN+U", "program": "our DFT code", "energy_above_hull_meV_per_atom": 6, "magnetic_order": "ferromagnetic", "kind_of_order_is_decided_in_this_method": false}, "notes_on_the_results": {"notes": ["The remaining notes are on the crystal's structure and ground state.", "The crystal's structure is within 0.1 Å of space group I-4m2.", "The crystal's relaxation began in space group I-4m2 with 12 atoms in the primitive cell, and didn't keep that symmetry.", "In our tests on oxides of tetravalent or pentavalent Cr, so narrow a gap in r²SCAN with a U was typically a quarter of HSE06's. So it may be several times too narrow, though the only one that we could set against measurement was too wide."]}, "run_times": {"this_property": ["Our DFT code, r²SCAN+U single point with Bader charges (24 atoms, 120 k-points, spin-polarised): 76 s on 16 vCPUs (AMD EPYC)."]}}